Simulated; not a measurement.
{"series": "elimination from an adsorbed fragment, as the site changes (reaction: GeH₂* → Ge* + H₂(g); crystal: Si; face: (001)-2×1; cover of the other sites: H; top layers: with its top layer of Ge)", "what_changes": "the site", "about": "These values are gathered from the members' own records, and the series may have further members that aren't given here. A pair of members is compared in the methods that have both. The methods disagree on it if two put it in opposite orders, each by more than any stated margin, and it's otherwise too close to tell if one is within that margin. Signs are counted likewise. A percentage is null where the mean size is within the margin. Agreement between methods doesn't show that they're right.", "quantities": [{"quantity": "the reaction energy, in eV", "methods_and_checks": [{"for": ["bridging neighbouring atoms of two dimers in one row (Ge and Ge)"], "about": "Plane-wave PAW DFT on slabs in the DFT code, with no zero-point terms. A learned potential proposed the structures, r²SCAN+rVV10 converged them, and any other method is a single point on those. This sort of step hasn't been checked against measurements. Where 17 of our saddles' energies from the gas were set against experiments, mostly for small molecules on silicon and metals, r²SCAN+rVV10 was off by 0.38 eV on average (70% of their mean size), and too low in 16. On the same structures the error was 0.30 eV (55%) in rev-vdW-DF2, 0.28 eV (51%) in RPBE. RPBE has no dispersion term, so can put a state that dispersion binds, as it does a large adsorbed molecule, far too high. The methods' agreement is therefore also counted without it. A value “on a cluster” is a hybrid's on the slab, corrected to the named method on a cluster that is cut from it, and so isn't independent of that hybrid's."}, {"for": ["bridging the two atoms of one dimer (Ge and Ge)"], "about": "Plane-wave PAW DFT on slabs in the DFT code, with no zero-point terms. A learned potential proposed the structures, r²SCAN+rVV10 converged them, and any other method is a single point on those. This sort of step hasn't been checked against measurements. Where 17 of our saddles' energies from the gas were set against experiments, mostly for small molecules on silicon and metals, r²SCAN+rVV10 was off by 0.38 eV on average (70% of their mean size), and too low in 16. On the same structures the error was 0.30 eV (55%) in rev-vdW-DF2, 0.28 eV (51%) in RPBE. RPBE has no dispersion term, so can put a state that dispersion binds, as it does a large adsorbed molecule, far too high. The methods' agreement is therefore also counted without it."}], "members": [{"member": "bridging neighbouring atoms of two dimers in one row (Ge and Ge)", "note": "Its own record lists a doubt.", "r²SCAN+rVV10": 0.56, "CCSD(T) on a cluster": 0.61, "HSE06-D3(BJ)": 0.6, "rev-vdW-DF2": 0.3, "RPBE": 0.27, "ωB97M-V": 0.73}, {"member": "bridging the two atoms of one dimer (Ge and Ge)", "r²SCAN+rVV10": 0.77, "HSE06-D3(BJ)": 0.75, "rev-vdW-DF2": 0.38, "RPBE": 0.33}], "agreement": {"margin": 0.03, "all methods but CCSD(T) on a cluster and RPBE": {"on_each_member's_sign": {"agree": 2, "disagree": 0}, "on_each_pair's_order": {"agree": 1, "disagree": 0}}, "all methods": {"on_each_member's_sign": {"agree": 2, "disagree": 0}, "on_each_pair's_order": {"agree": 1, "disagree": 0}}, "HSE06-D3(BJ) against r²SCAN+rVV10": {"on_each_member's_sign": {"agree": 2, "disagree": 0}, "on_each_pair's_order": {"agree": 1, "disagree": 0}, "mean_difference": 0.01, "mean_absolute_difference_as_percent_of_the_mean_size": 4.5, "mean_absolute_difference_in_changes_between_members_as_percent_of_their_mean_size": 28.6}, "rev-vdW-DF2 against r²SCAN+rVV10": {"on_each_member's_sign": {"agree": 2, "disagree": 0}, "on_each_pair's_order": {"agree": 1, "disagree": 0}, "mean_difference": -0.325, "mean_absolute_difference_as_percent_of_the_mean_size": 48.9, "mean_absolute_difference_in_changes_between_members_as_percent_of_their_mean_size": 61.9}, "RPBE against r²SCAN+rVV10": {"on_each_member's_sign": {"agree": 2, "disagree": 0}, "on_each_pair's_order": {"agree": 1, "disagree": 0}, "mean_difference": -0.365, "mean_absolute_difference_as_percent_of_the_mean_size": 54.9, "mean_absolute_difference_in_changes_between_members_as_percent_of_their_mean_size": 71.4}}}]}